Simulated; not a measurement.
{"formula": "CuZnP2O7", "space_group": "P-1", "property": "Bader charges", "method": {"name": "r²SCAN+U (U = 3 eV on Cu), with Bader's analysis of the density", "program": "our DFT code", "known_error": "In our tests on over 100 crystals, our DFT code's and VASP's mean charges of an element differed by 0.01 e in the median, and by about 0.3 e at most, in perchlorates, where our DFT code's match a calculation with all the electrons."}, "notes": ["Sites are numbered by element in the order of the structure's list, and are given only where an element's atoms differ by 0.05 e or more.", "A Bader charge is not an oxidation state: in a salt it's usually smaller, and in an alloy it also counts how the atoms share the space.", "Our own script averages the atoms' charges, and gives any maximum of the density on a bond between two like atoms of a non-metal or metalloid to those atoms.", "The remaining notes are on the crystal's structure and ground state.", "In our tests on ten oxides and oxychlorides of divalent Cu, the gap in r²SCAN with a U missed measured ones by 0.4 eV on average, and was from 1.0 too narrow to 0.4 too wide.", "r²SCAN+U can choose the wrong magnetic order, or give one to a crystal that really has none."], "caution": "The crystal's structure or ground state is in some doubt; see the notes after the results.", "values": {"mean_charges_e": {"Cu": 1.35, "Zn": 1.45, "P": 3.89, "O": -1.51}, "charges_of_unlike_sites_e": {"O1": -1.49, "O2": -1.49, "O3": -1.48, "O4": -1.51, "O5": -1.49, "O6": -1.5, "O7": -1.62}, "mean_basin_volumes_Å3": {"Cu": 9.8, "Zn": 10.2, "P": 2.8, "O": 13.9}}, "structure": {"cell": {"a": 6.286, "b": 6.081, "c": 7.079, "alpha": 76.26, "beta": 69.54, "gamma": 80.81}, "sites": [["Cu", "2i", 0.0937, 0.1605, 0.2774], ["Zn", "2i", 0.2846, 0.4406, 0.6999], ["P", "2i", 0.2102, 0.6574, 0.2651], ["P", "2i", 0.3604, 0.9012, 0.8262], ["O", "2i", 0.0675, 0.4887, 0.2425], ["O", "2i", 0.0502, 0.8453, 0.3583], ["O", "2i", 0.215, 0.7662, 0.7652], ["O", "2i", 0.246, 0.1322, 0.8682], ["O", "2i", 0.3952, 0.1001, 0.3097], ["O", "2i", 0.3699, 0.5428, 0.3861], ["O", "2i", 0.3769, 0.7516, 0.0447]], "relaxed_in": "r²SCAN+U (U = 3 eV on Cu)", "starting_structure": "a calculated one from the Materials Project"}, "ground_state": {"method": "r²SCAN+U", "program": "our DFT code", "energy_above_hull_meV_per_atom": 10, "magnetic_order": "antiferromagnetic"}, "notes_on_the_results": {"notes": ["The remaining notes are on the crystal's structure and ground state.", "The crystal's relaxation moved far from the starting structure.", "The crystal lies 10 meV per atom above another structure of this formula, one from the Materials Project in space group P-1 too but with its atoms arranged differently."]}, "run_times": {"this_property": ["Our DFT code, r²SCAN+U single point with Bader charges (44 atoms, 84 k-points, spin-polarised): 91 s on 16 vCPUs (AMD EPYC)."]}}